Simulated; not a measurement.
{"formula": "SnIrTe", "space_group": "P2_1", "property": "Mössbauer parameters", "of": {"nucleus": "119Sn"}, "method": {"name": "r²SCAN", "program": "dft", "known_error": "In our tests its isomer shifts missed 27 measured ones by 0.12 mm/s on average, and its splittings were typically a quarter off, and too large for tin(II)."}, "notes": ["The parameters are for atoms at rest. Velocities are for the γ ray of 23.87 keV. The splitting has the sign of eQVzz, for the excited level's tabulated quadrupole moment Q of −132 mb (Stone, IAEA, INDC(NDS)-0833, 2021). A site's number counts its element's sites in the structure's order.", "The isomer shift is against CaSnO₃ or SnO₂, from the density at the nucleus by a straight line that is fitted to the measured shifts of 27 sites. How well it ranks similar crystals hasn't been tested.", "Spin–orbit coupling is left out, which can move the gradients at and beside Sn, Ir and Te. In our tests it moved some heavy elements' by next to nothing, and Bi's in Bi₂Se₃ by over half.", "The remaining notes are on the crystal's structure and ground state.", "With spin–orbit coupling a gap in r²SCAN is usually too narrow, so it needn't be nearer the real one than the gap without."], "caution": "The crystal's structure or ground state is in some doubt; see the notes after the results.", "values": {"sites": {"Sn1": {"isomer_shift_mm_per_s": 1.97, "quadrupole_splitting_mm_per_s": -2.04, "Vzz_1e21_V_per_m2": 23.2, "asymmetry": 0.6, "Vzz_axis": "towards a neighbouring Te"}, "Sn2": {"isomer_shift_mm_per_s": 2.0, "quadrupole_splitting_mm_per_s": 2.55, "Vzz_1e21_V_per_m2": -30.3, "asymmetry": 0.27, "Vzz_axis": "at 17° to its shortest bond (to Ir)"}}, "mean_isomer_shift_mm_per_s": 1.98}, "structure": {"cell": {"a": 6.708, "b": 6.606, "c": 6.804, "beta": 115.21}, "sites": [["Sn", "2a", 0.1429, 0, 0.1324], ["Sn", "2a", 0.352, 0.4944, 0.4219], ["Ir", "2a", 0.2652, 0.1446, 0.5452], ["Ir", "2a", 0.2793, 0.6477, 0.0387], ["Te", "2a", 0.1496, 0.7702, 0.6282], ["Te", "2a", 0.3414, 0.2757, 0.9317]], "relaxed_in": "r²SCAN", "starting_structure": "a calculated one from the Alexandria database"}, "ground_state": {"method": "r²SCAN", "program": "dft", "energy_above_hull_meV_per_atom": 17, "magnetic_order": "none"}, "notes_on_the_results": {"notes": ["By Löwdin's projections, Sn1's valence shell holds 1.54 s and 2.57 p electrons, of which the p orbital along the axis of Vzz holds 0.70 electrons, and the two across it 0.93 each on average; Sn2's valence shell holds 1.52 s and 2.50 p electrons, of which the p orbital along the axis of Vzz holds 1.02 electrons, and the two across it 0.74 each on average. These counts move charge from anions to cations, so they compare only between sites with like neighbours, and to about 0.03 electron. In our tests such counts followed large changes of a gradient, but not always those of about 10%. In a few test crystals an s electron was worth about +3.6 mm/s of shift, and a p electron −0.4.", "The remaining notes are on the crystal's structure and ground state.", "Another structure of this formula, one from Alexandria in space group P2_1/c, lies 15 meV per atom below the crystal.", "Without spin–orbit coupling, a narrow gap in r²SCAN of a compound of Sb, Te, Hg or Tl can be too wide as well as too narrow."]}, "run_times": {"this_property": ["r²SCAN single point with electric field gradients (12 atoms, 150 k-points): 40 s on 4 vCPUs (AMD EPYC).", "r²SCAN single point (12 atoms, 150 k-points): 67 s on 4 vCPUs (AMD EPYC).", "Together these used 7.1 vCPU-minutes."]}}